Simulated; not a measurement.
{"formula": "HfCr3Pt12", "space_group": "P4/mmm", "property": "relaxed structure and formation energy", "method": {"name": "r²SCAN", "program": "our DFT code", "known_error": "On magnetic metals in our tests, it missed measured formation enthalpies by 0.08 eV per atom and volumes by 2% on average. Its competing phases and elements may have used any of our builds. Put on one zero, their energies agreed within 0.13 meV per atom in nine of ten, but about one magnetic run in fifty ended in another state."}, "notes": ["A learned potential took the relaxation's first steps, and DFT finished it. No distortion of lower symmetry was looked for, except any that an order of spins or orbitals brings, so the crystal may be unstable against one.", "The values with spin–orbit coupling rest on a further run, with no atom moved and the spins started along c. All the others leave it out. In our tests on six compounds, our DFT code and VASP differed by 0.01 eV per atom on average in the coupling's effect on the formation energy.", "The hull is built from a list of measured and predicted phases of these elements, in the same method. Most of those were relaxed by a learned potential and then loosely by DFT, which in a few left the potential's cell as it was.", "In our tests the cohesive energies of 22 transition metals missed by 0.4 eV per atom on average, and a compound carries its elements' errors in proportion.", "The states at the Fermi level are averaged over about 0.1 eV.", "A label such as Cr1 counts that element's sites, in the structure's order.", "The formation energy is relative to hcp Hf, antiferromagnetic bcc Cr and fcc Pt.", "Our list of phases has no other structure of this formula, so none was compared.", "r²SCAN puts the magnetic metals Cr, Fe and Co too low in energy beside many of their compounds, so one that has been made can seem unstable, most of all where that element is among its competing phases. In our tests, the formation energies of CoSb, Co₂P, Zr₂Co, HfCo₂, FeGe, FeSi and Cr₃Si lay about 0.1 to 0.2 eV per atom above measured ones, but those of Pt's alloys with Cr or Fe (CrPt₃, FePt, FePt₃ and Fe₃Pt) lay about as far below.", "r²SCAN can give a metal moments that are too large, or that the real one lacks, and can choose the wrong order."], "caution": "Some of these results are doubtful; see the notes after them.", "structure": {"cell": {"a": 3.929, "c": 15.703}, "sites": [["Hf", "1a", 0, 0, 0], ["Cr", "1b", 0, 0, 0.5], ["Cr", "2g", 0, 0, 0.2565], ["Pt", "1c", 0.5, 0.5, 0], ["Pt", "1d", 0.5, 0.5, 0.5], ["Pt", "2h", 0.5, 0.5, 0.253], ["Pt", "4i", 0, 0.5, 0.1286], ["Pt", "4i", 0, 0.5, 0.3775]], "relaxed_in": "r²SCAN", "before_relaxation": {"source": "a guess, made by putting other elements into another crystal's structure, and relaxing or resizing it with learned potentials", "space_group": "P4/mmm", "cell": {"a": 3.932, "c": 15.686}, "sites": [["Hf", "1a", 0, 0, 0], ["Cr", "1b", 0, 0, 0.5], ["Cr", "2g", 0, 0, 0.2552], ["Pt", "1c", 0.5, 0.5, 0], ["Pt", "1d", 0.5, 0.5, 0.5], ["Pt", "2h", 0.5, 0.5, 0.2529], ["Pt", "4i", 0, 0.5, 0.1286], ["Pt", "4i", 0, 0.5, 0.3771]]}}, "values": {"formation_energy_eV_per_atom": -0.534, "energy_above_hull_meV_per_atom": 4, "cohesive_energy_eV_per_atom": 5.85, "band_gap_eV": 0.0, "states_at_fermi_level_per_eV_per_atom": 1.16, "unenhanced_sommerfeld_coefficient_mJ_per_K2_per_mol_of_atoms": 2.73, "density_g_per_cm3": 18.33, "volume_Å3_per_atom": 15.15, "magnetic_order": "ferromagnetic", "kind_of_order_is_decided_in_this_method": false, "net_moment_μB_per_formula_unit": 9.07, "formation_energy_with_spin_orbit_eV_per_atom": -0.516, "band_gap_with_spin_orbit_eV": 0.0, "states_at_fermi_level_with_spin_orbit_per_eV_per_atom": 1.12, "dimensions_of_bonding": 3, "is_polar": false, "nearest_neighbours_Å": {"Cr–Pt": 2.73, "Pt–Pt": 2.75, "Hf–Pt": 2.78}, "neighbours": {"Hf": "12 Pt (4 at 2.78 and 8 at 2.82 Å) [cuboctahedron]", "Cr1 and Cr2": "12 Pt at 2.73 to 2.81 Å [cuboctahedron]", "Pt1": "4 Hf at 2.78 Å and 8 Pt at 2.82 Å [cuboctahedron]", "Pt2 and Pt3": "8 Pt at 2.75 to 2.77 Å and 4 Cr at 2.78 Å [cuboctahedron]", "Pt4": "8 Pt (2 at 2.77, 4 at 2.78 and 2 at 2.82 Å), 2 Cr at 2.81 Å and 2 Hf at 2.82 Å [cuboctahedron]", "Pt5": "4 Cr (2 at 2.73 and 2 at 2.75 Å) and 8 Pt (2 at 2.75, 2 at 2.77 and 4 at 2.78 Å) [cuboctahedron]"}, "shortest_distances_of_other_pairs_Å": {"Cr–Cr": 3.82, "Hf–Hf": 3.93}, "lowest_mixture_of_other_formulas": [{"formula": "CrPt3", "space_group": "Pm-3m", "share_of_atoms": 0.667, "formation_energy_eV_per_atom": -0.334, "structure_is_from": "the Materials Project"}, {"formula": "Hf3CrPt12", "space_group": "P4/mmm", "share_of_atoms": 0.333, "formation_energy_eV_per_atom": -0.944, "structure_is_from": "Alexandria"}], "energy_above_that_mixture_meV_per_atom": 4}, "notes_on_the_results": {"notes": ["The relaxed crystal is itself among the listed phases, one built by analogy with a form of HfMn₃Pt₁₂.", "The magnetic order is undecided, since the lowest states are too close to rank with confidence."]}, "run_times": {"relaxation_and_ground_state": ["The learned potential PET-OMat, first guess at the structure, which DFT may not use (16 atoms): 8 s on 4 vCPUs (AMD EPYC).", "Our DFT code, r²SCAN single point, 4 runs (16 atoms, spin-polarised): from 23 s (32 k-points) to 43 s (196 k-points, light settings) on 4 vCPUs, summing to 2.1 min.", "Our DFT code, r²SCAN single point, 19 runs (spin-polarised): from 13 s (16 atoms, 200 k-points, light settings) to 7.8 min (64 atoms, 288 k-points) on 16 vCPUs, summing to 22 min.", "Our DFT code, r²SCAN relaxation, 3 runs (spin-polarised, 5 steps): from 23 s (16 atoms, 196 k-points) to 2.7 min (64 atoms, 40 k-points) on 16 vCPUs (AMD EPYC), summing to 3.5 min.", "Our DFT code, r²SCAN single point with band energies (16 atoms, 1,152 k-points, bands at 111 k-points, spin-polarised): 55 s on 16 vCPUs (AMD EPYC).", "Our DFT code, r²SCAN single point with density of states (16 atoms, 98 k-points, 784-point k-mesh for the density of states, spin-polarised): 19 s on 16 vCPUs (AMD EPYC).", "Our DFT code, r²SCAN+SOC single point with density of states (16 atoms, 98 k-points, 784-point k-mesh for the density of states): 50 s on 16 vCPUs (AMD EPYC).", "Together these used 7.4 vCPU-hours."]}}